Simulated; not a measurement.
{"title": "Sb₂(g) → Sb₂*, on InAs(111)B-2×2", "sort": "adsorption of a growth species", "process": "epitaxy on InAs from the vapour, or its doping, pretreatment or contamination", "equation": "Sb₂(g) → Sb₂*", "surface": "InAs(111)B-2×2: one As trimer and one rest atom in each 2×2 unit. It is clean. In the equation, * marks a group on the surface.", "molecules": ["diantimony"], "series": [{"series": "adsorption of a growth species, as the reaction changes (crystal: InAs; face: (111)B-2×2; cover: none)", "what_changes": "the reaction", "here": "Sb₂(g) → Sb₂*"}, {"series": "adsorption of a growth species, as the crystal changes (reaction: Sb₂(g) → Sb₂*; face: (111)B-2×2; cover: none)", "what_changes": "the crystal", "here": "InAs"}, {"series": "adsorption of a growth species, as the face changes (reaction: Sb₂(g) → Sb₂*; crystal: InAs; cover: none)", "what_changes": "the face", "here": "(111)B-2×2"}], "method": {"slab": "The slab has 6 atomic layers, and was built at the bulk's r²SCAN+rVV10 lattice constants. Its lowest two layers are held, as is the underside's ending of H on three dangling bonds in four and AsH₃ on the fourth. The top's reconstruction and cover were chosen, and weren't tested against others. For this record DFT relaxed all but the 45 held atoms of the slab's 102 (In₃₆As₄₈H₁₈), in a periodic cell of 14.90 by 14.90 Å at 60° (1.92 nm²) that is 27.5 Å high.", "dft": "Plane-wave PAW DFT in our DFT code, with a cutoff of 510 eV (around which the plane waves fade out), a 2×2 mesh of k-points shifted from Γ by 0.5 and 0.5 of a step, Gaussian smearing of 0.02 eV and a dipole correction. Each gas is one molecule in a box, at the same cutoff. Structures were converged on r²SCAN+rVV10's own forces, to 0.03 eV/Å unless a doubt says otherwise, by our optimiser, in which a learned potential only chooses the next point. Each energy is then a single point with a search for lower electronic states, magnetic ones included. The values in HSE06-D3(BJ), rev-vdW-DF2, RPBE and ωB97M-V are such single points on r²SCAN+rVV10's structures, and not those methods' own minima or saddles. RPBE has no dispersion term, so can put a state that dispersion binds, as it does a large adsorbed molecule, far too high.", "search": "Where a state's sites or forms were searched, that was done with the potential PET-MAD (PET-MAD-S 1.6, learned from r²SCAN without spin), with D3(BJ) added. DFT relaxed the lowest few, and its lowest is given, passing over any that were seen to have split or swapped atoms. A lower form may exist. The potential also began with the molecule inside the surface's bonds, and from the forms that like molecules took on like faces."}, "known_errors": ["This sort of step hasn't been checked against measurements. Where 17 of our saddles' energies from the gas were set against experiments, mostly for small molecules on silicon and metals, r²SCAN+rVV10 was off by 0.38 eV on average (70% of their mean size), and too low in 16. On the same structures the error was 0.30 eV (55%) in rev-vdW-DF2, 0.28 eV (51%) in RPBE.", "On our structures, mostly of non-metals, VASP's single points repeated 133 of r²SCAN+rVV10's barriers to 0.008 eV on average (1% of their mean size), and 159 reaction energies to 0.012 eV (1%). A finer k-mesh moved such values by under 0.01 eV on average (under 1%), and by 0.17 eV at most.", "Energies are electronic ones, extrapolated to no smearing, with no zero-point, thermal or entropy terms and no spin–orbit coupling. They hold for this slab and coverage, and the slab's size wasn't varied for this case."], "doubts": ["Some of these results are doubtful; see the notes after them."], "values": [{"quantity": "adsorption energy", "definition": "The energy with the molecule in the lowest place that was found, less that of the surface and the molecule apart, so it's negative where it binds. No path from the gas was calculated.", "eV": {"r²SCAN+rVV10": -2.0, "HSE06-D3(BJ)": -2.43, "rev-vdW-DF2": -1.74, "RPBE": -1.09, "ωB97M-V": -2.0}, "agreement": "The slab's 4 methods with dispersion agree on the sign, and span 0.69 eV, or 35% of r²SCAN+rVV10's value. RPBE, without dispersion, has the same sign as r²SCAN+rVV10."}], "notes": ["In ωB97M-V the atoms' moments differ much from r²SCAN+rVV10's in the state “Sb₂ in the gas”."], "states": {"about": "All of these are r²SCAN+rVV10's, unless a key names another method. An atom's number is its place in the cell, and a bonded neighbour is any atom within about 1.3 times the sum of the covalent radii, which at a saddle can be a mere contact. Bader's charges are left out where their basins were doubtful, and on a slab with covalent bonds between like atoms, where their signs can mislead. Löwdin's are on another scale, and are too positive by the electrons that their orbitals miss, as their mean shows. A slab's gap and edges are those of the whole thin slab at its k-points, surface states and underside included, so they aren't the material's own. Those points omit Γ, so they can overstate even the slab's gap, and serve only to compare states. Where a molecule has no bound empty level, its LUMO is a state of its box. The dipole is the whole cell's, and is positive where its positive end is on top.", "each": [{"state": "the surface", "formula": "In₃₆As₄₈H₁₈", "forms_relaxed_by_dft": 1, "loewdin_charges_e": {"mean of all atoms": 0.03}, "gap_eV": {"r²SCAN+rVV10": 1.38, "HSE06-D3(BJ)": 1.68}, "band_edges_from_the_vacuum_eV": {"r²SCAN+rVV10": {"highest_filled": -5.44, "lowest_empty": -4.07}, "HSE06-D3(BJ)": {"highest_filled": -5.61, "lowest_empty": -3.92}}, "dipole_e_Å": -1.61}, {"state": "Sb₂ in the gas", "formula": "Sb₂", "bonded_neighbours_Å": {"Sb1": "Sb2 2.48", "Sb2": "Sb1 2.48"}, "loewdin_charges_e": {"Sb1": 0.05, "Sb2": 0.05, "mean of all atoms": 0.05}, "homo_lumo_gap_eV": {"r²SCAN+rVV10": 2.58, "HSE06-D3(BJ)": 3.0}}, {"state": "Sb₂ on the surface", "formula": "In₃₆Sb₂As₄₈H₁₈", "forms_relaxed_by_dft": 8, "bonded_neighbours_Å": {"Sb103": "As6 2.60, As98 2.64, Sb104 2.82", "Sb104": "As97 2.67, As98 2.73, Sb103 2.82"}, "loewdin_charges_e": {"Sb103": 0.23, "Sb104": 0.2, "mean of all atoms": 0.03}, "gap_eV": {"r²SCAN+rVV10": 1.39, "HSE06-D3(BJ)": 1.7}, "band_edges_from_the_vacuum_eV": {"r²SCAN+rVV10": {"highest_filled": -5.39, "lowest_empty": -4.0}, "HSE06-D3(BJ)": {"highest_filled": -5.55, "lowest_empty": -3.86}}, "dipole_e_Å": -1.56, "positions_Å": "As6 12.45 4.31 16.80; As97 8.32 3.05 19.22; As98 10.58 5.71 20.49; Sb103 12.62 4.44 19.40; Sb104 10.57 2.99 20.67"}]}, "notes_on_the_results": {"doubts": ["With the molecule on it, the slab's own As6–As98 and As97–As98 parted, so the adsorption energy includes that opening."]}, "run_times": ["relaxations with the learned potential PET-MAD and D3(BJ), 3 runs (104 atoms): 43 to 261 s each on 8 vCPUs (AMD EPYC, Intel Xeon).", "r²SCAN+rVV10 relaxation in our DFT code, with the learned potential PET-MAD choosing the steps, 9 runs (102 to 104 atoms): 120 to 1,281 s each on 16 vCPUs (AMD EPYC, Intel Xeon).", "r²SCAN+rVV10 single point in our DFT code, with a search for lower electronic states, 9 runs (102 to 104 atoms): 332 to 2,242 s each on 16 vCPUs (AMD EPYC 9755, Intel Xeon, Intel Xeon 6975P-C, Intel Xeon Platinum 8488C).", "rev-vdW-DF2 single point in our DFT code, with a search for lower electronic states, 2 runs (102 to 104 atoms): 158 to 186 s each on 16 vCPUs (AMD EPYC, Intel Xeon).", "RPBE single point in our DFT code, with a search for lower electronic states, 2 runs (102 to 104 atoms): 130 to 159 s each on 16 vCPUs (AMD EPYC, Intel Xeon).", "HSE06-D3(BJ) single point in our DFT code, with a search for lower electronic states, 2 runs (102 to 104 atoms): 37 s each on one H100.", "ωB97M-V single point in our DFT code, with a search for lower electronic states, 2 runs (102 to 104 atoms): 130 to 145 s each on one H100.", "r²SCAN+rVV10 relaxation of a molecule in our DFT code, with the learned potential PET-MAD choosing the steps (2 atoms): 13 s on 8 vCPUs (AMD EPYC).", "r²SCAN+rVV10 single point of a molecule in our DFT code, with a search for lower electronic states (2 atoms): 21 s on 8 vCPUs (AMD EPYC).", "rev-vdW-DF2 single point of a molecule in our DFT code, with a search for lower electronic states (2 atoms): 13 s on 8 vCPUs (AMD EPYC).", "RPBE single point of a molecule in our DFT code, with a search for lower electronic states (2 atoms): 8 s on 8 vCPUs (AMD EPYC).", "HSE06-D3(BJ) single point of a molecule in our DFT code, with a search for lower electronic states (2 atoms): 14 s on 8 vCPUs (AMD EPYC).", "ωB97M-V single point of a molecule in our DFT code, with a search for lower electronic states (2 atoms): 98 s on 8 vCPUs (AMD EPYC)."]}